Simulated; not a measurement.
{"formula": "MgFeB4", "space_group": "Pbam", "property": "magnetic ground state among collinear orders", "method": {"name": "r²SCAN", "program": "dft", "known_error": "On metals of V to Ni other than oxides and halides in our tests, it told rightly whether a magnet has a net moment or is an antiferromagnet in 82 of 96, made strong magnets' net moments 14% too large on average, and gave moments to 13 of 22 that have no magnetic order. Its competing phases and elements may have used any of our builds. Put on one zero, their energies agreed within 0.13 meV per atom in nine of ten, but about one magnetic run in fifty ended in another state."}, "notes": ["The moments are spins alone, and a site's is that within a sphere whose radius is about 0.4 of its atom's shortest bond.", "Plain r²SCAN's moments in the antiferromagnetic metals that we tested were about right where the measured ones are large, but 1 to 2 μB too high where those are about 2 μB or less. Plain r²SCAN also gives moments, small or large, to many metals that have no magnetic order."], "caution": "Some of these results are doubtful; see the notes after them.", "values": {"magnetic_order": "antiferromagnetic", "kind_of_order_is_decided_in_this_method": true, "net_moment_μB_per_formula_unit": 0.0, "site_moments_μB": {"Fe": [1.07, -1.07]}, "list_of_orders": [{"order": "the ground state's order (spins opposed in none of the Fe–Fe pairs at 2.43 Å, all at 3.17 Å, none at 4.66 Å and none at 5.71 Å)", "energy_meV_per_magnetic_atom": -38}, {"order": "spins opposed in none of the Fe–Fe pairs at 2.43 Å, all at 3.17 Å, 2/3 at 4.66 Å and all at 5.71 Å", "energy_meV_per_magnetic_atom": -34}, {"order": "spins opposed in none of the Fe–Fe pairs at 2.43 Å, all at 3.17 Å, 2/3 at 4.66 Å and half at 5.71 Å", "energy_meV_per_magnetic_atom": -27}, {"order": "spins opposed in none of the Fe–Fe pairs at 2.43 Å, none at 3.17 Å, 2/3 at 4.66 Å and all at 5.71 Å", "energy_meV_per_magnetic_atom": -12.5}, {"order": "parallel spins", "energy_meV_per_magnetic_atom": 0}, {"order": "spins opposed in all of the Fe–Fe pairs at 2.43 Å, all at 3.17 Å, 1/3 at 4.66 Å and all at 5.71 Å (0.2 μB on Fe)", "energy_meV_per_magnetic_atom": 78}]}, "structure": {"cell": {"a": 5.78, "b": 11.109, "c": 3.167}, "sites": [["Mg", "4g", 0.1259, 0.1506, 0], ["Fe", "4g", 0.1307, 0.4156, 0], ["B", "4h", 0.0217, 0.6944, 0.5], ["B", "4h", 0.1148, 0.5491, 0.5], ["B", "4h", 0.1348, 0.9693, 0.5], ["B", "4h", 0.2131, 0.8157, 0.5]], "relaxed_in": "r²SCAN", "starting_structure": "a calculated one from the Open Quantum Materials Database"}, "ground_state": {"method": "r²SCAN", "program": "dft", "energy_above_hull_meV_per_atom": 0}, "notes_on_the_results": {"notes": ["By their coarse meshes of k-points, the list's energies can be several meV off.", "Spins are parallel out to 2.41 Å, and opposed in all of the Fe–Fe pairs at 3.17 Å and in all at 3.98 Å. The spins form alternating (001) layers, 3.2 Å apart.", "This is the lowest state found from 19 collinear starts. The list's distances and energies, per Fe, are from rougher runs with fewer k-points, on the structure relaxed from parallel spins. With the two compared states relaxed and with the full k-points, this state lies 40 meV per Fe below parallel spins. The list leaves out further states, from −4.7 up."]}}